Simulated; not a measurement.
{"formula": "Ag5Au2Zn4", "space_group": "C2/m", "property": "optical response and colour of a metal", "method": {"name": "r²SCAN", "program": "dft", "known_error": "In our tests on 21 metals, its reflectance near 633 nm missed the measured one by 4 percentage points in the median, but by 19 to 28 in copper, TiN and AuAl₂, and in an earlier test by 38 in VN."}, "notes": ["The spectrum is that of independent particles, without local fields or spin–orbit coupling. The free electrons' damping isn't calculated, but taken as 0.1 eV. The transitions between bands are smeared by 0.1 eV, and their lifetimes, which would smooth peaks and dips, are left out.", "A reflectance is a flat surface's at normal incidence, and the colour is that of its mirror reflection in daylight. They and ε are means over polarisations. The film is free-standing and has that mean ε, and the sunlight is AM1.5G. The sphere is far smaller than the wavelength, and a value for a range is a mean over photon energy.", "r²SCAN puts the filled d bands of Ag too high, so any transitions from them begin too low, in a true metal by some tenths of an eV.", "The lowest plasmon is taken as the first energy at which ε₁ rises through zero with an ε₂ under 2, or under 5 if that zero is sharp."], "structure": {"cell": {"a": 9.205, "b": 4.047, "c": 9.694, "beta": 101.3}, "sites": [["Ag", "2a", 0, 0, 0], ["Ag", "4i", 0.2851, 0, 0.9062], ["Ag", "4i", 0.3584, 0, 0.5508], ["Au", "4i", 0.0782, 0, 0.6487], ["Zn", "4i", 0.1901, 0, 0.2755], ["Zn", "4i", 0.4447, 0, 0.1774]], "relaxed_in": "r²SCAN", "starting_structure": "a calculated one from the Alexandria database"}, "values": {"unscreened_plasma_energy_of_free_electrons_eV": 7.71, "least_unscreened_plasma_energy_over_polarisations_eV": 7.03, "polarisation_of_plasmon_and_onset": "in the direction in which the crystal conducts best", "lowest_plasmon_eV": null, "interband_onset_eV": null, "reflectance_percent": {"450 nm": 65, "550 nm": 73, "633 nm": 86, "650 nm": 87}, "permittivity_at_633_nm": {"ε1": -18, "ε2": 6.2}, "interband_ε2": {"0.5 eV": 112, "0.75 eV": 48, "1 eV": 28, "1.25 eV": 21, "1.5 eV": 10, "2 eV": 5.4, "3 eV": 6.5, "5 eV": 3.7}, "plasmonic_quality_−ε1/ε2_at_633_nm": 2.8, "colour_CIELAB": {"L*": 89, "a*": 5, "b*": 8, "C*": 9}, "sunlight_absorbed_by_an_opaque_piece_percent": 17, "daylight_through_a_10_nm_film_percent": 38, "width_of_hyperbolic_range_eV": 0.0, "absorption_of_a_small_sphere_in_water_um2_per_um3": {"400 to 700 nm": 21, "700 to 1350 nm": 1.3}, "mean_interband_ε2_from_800_to_2500_nm": 37}, "ground_state": {"method": "r²SCAN", "program": "dft", "energy_above_hull_meV_per_atom": 27, "magnetic_order": "none"}, "notes_on_the_results": {"notes": ["The free electrons' plasma energy is 7.71 eV (8.1 at 36° from a, 8.0 along b and 7.0 at 47° from c). The plasmon is given for light polarised in the direction in which the crystal conducts best. That polarisation's ε₁ first rises through zero at 7.64 eV, but with an ε₂ of 2.6 that is too damped to count as a plasmon. With such a loss a zero counts only if its width is under a fifth of its energy, and this one's width is more than that energy. That polarisation has no plasmon up to 22 eV.", "Up to 8 eV, the mean ε₂ of the transitions between bands has a local peak of 7.9 at 2.5 eV. For light polarised in the direction in which the crystal conducts best, the ε₂ of the transitions between bands is already over 1 at 0.3 eV, the lowest energy that is looked at, so no onset is given.", "At 633 nm, depending on the polarisation, the reflectance runs from 85 to 87%, a contrast of 2 points.", "The absorption of a small sphere of it in water has no strong, clear peak between 0.5 and 5 eV, but rises to 116 μm² per μm³ by 5 eV. The sphere's plasmon needs ε₁ near −3.5 and a small ε₂.", "From 7.49 eV to 7.67 eV, ε₁ is negative for one polarisation and positive for another. But to count as hyperbolic it has to be larger in size than ε₂ in both, and no such range is 0.05 eV wide. Within that stretch it comes nearest at 7.57 eV, where ε is −0.04 + 2.7i at 19° from a and 0.04 + 2.5i at 31° from c."]}, "run_times": {"this_property": ["r²SCAN single point with independent-particle optics (11 atoms, 384 k-points, 192-point k-mesh for the optics, 147 bands, k·p interpolation between the k-points): 71 s on 16 vCPUs (AMD EPYC)."]}}